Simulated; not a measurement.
{"formula": "GaAs", "space_group": "F-43m", "property": "point defect", "of": {"defect": "Bi on Ga's site"}, "method": {"name": "HSE06 supercell at one k-point, with the atoms relaxed from where r²SCAN left them after a search in PBEsol, and corrected for its size, with r²SCAN's changes of energy in a larger supercell of 128 atoms", "program": "VASP 6.6.1, with our DFT code for the band gap and the permittivities, our DFT code for the step to the valence-band top, and pydefect 0.10.1 for the correction", "known_error": "This sort of defect wasn't checked systematically, but donors' levels deeper than 0.1 eV were 0.3 eV from measured ones on average, and anion vacancies' 0.5 eV; those tests had no larger supercell and no relaxation in the hybrid. This method failed a later check on impurities of many sorts, though it would have passed without the cases in Ge. It missed 11 of 52 measured levels, and we allowed at most a fifth. With each missed one put at a band edge, it was off by 17% of the gap on average, and a guess of mid-gap by 24%. That leaves out 54 more, which it hadn't settled or hadn't been run for. Of the 33 in hosts other than Ge it missed 2, and was off by 9%, against that guess's 24%. Any check of this hybrid's levels against measurement, here or in the notes, used r²SCAN's step from the supercell's highest filled level to the valence-band top. None was repeated with the hybrid's own step, which is used here. That step is calculated in our DFT code, and is taken to be the same in VASP."}, "notes": ["Charges from +2 to 0 were calculated, in a supercell of 54 atoms whose images lie 12.0 Å apart. There, at one mean-value k-point, away from Γ, VASP relaxed ten defect structures with PBEsol, and then, with r²SCAN, the best at each charge that the defect held. A relaxation stops, often at its first step in the second functional, once it is predicted to gain under 4 meV more in the first or 8 meV in the second, and that gain is counted. One that runs out of steps may have up to 50 meV left. The size correction (after Kumagai and Oba) uses a static permittivity of 13.6.", "Only the nearest neighbours are listed, so longer bonds may be left out."], "values": {"host_band_gap_eV": 1.35, "stable_charges": [2, 1, 0], "further_charges_may_be_stable": true, "transition_levels": [{"charges": "+2/+1", "above_valence_band_eV": 0.36, "below_conduction_band_eV": 0.99}, {"charges": "+1/0", "above_valence_band_eV": 0.8, "below_conduction_band_eV": 0.55}], "capture_of_a_carrier": {"charge_before": 0, "captures": "hole", "zero_phonon_line_eV": 0.8, "relaxation_energy_eV": 0.17, "mean_phonon_energy_meV": 24, "huang_rhys_factor": null, "classical_barrier_to_nonradiative_capture_eV": null, "emission_peak_if_radiative_eV": 0.63, "emission_width_at_300_K_eV": 0.23}}, "structure": {"cell": {"a": 5.666}, "sites": [["Ga", "4a", 0, 0, 0], ["As", "4c", 0.25, 0.25, 0.25]], "relaxed_in": "r²SCAN", "starting_structure": "a measured one from the Crystallography Open Database"}, "ground_state": {"method": "r²SCAN", "program": "our DFT code", "energy_above_hull_meV_per_atom": 0, "magnetic_order": "none"}, "notes_on_the_results": {"notes": ["VASP then relaxed the perfect cell and three of the defect's structures in HSE06, on the same lattice. The perfect cell's atoms hardly moved. The valence-band top is the perfect cell's highest level, moved by HSE06's own step from its k-point to the true top, and the gap of 1.4 eV is HSE06's by our DFT code. The step from the perfect cell's highest filled level to the valence-band top is 0.21 eV, by two HSE06 runs in our DFT code on r²SCAN's structures: the perfect supercell at its one k-point, and the crystal's own cell on a k-mesh. Having only one k-point shifts that level, usually downwards through the exact exchange, and counting the step from it cancels that error.", "With r²SCAN, VASP also relaxed the states that are stable or nearly so in a larger supercell, of 128 atoms whose images lie 16.0 Å apart, and corrected them likewise. That changed their energies by 0.00 eV at +2, −0.08 eV at +1 and −0.16 eV at 0. HSE06 wasn't run in that cell, and its energies at those charges are given the same changes.", "As the Fermi level rises through the gap, the defect's charge goes from +2 to +1, then 0. (+2/+1) lies 0.36 eV above the valence-band top and 0.99 eV below the conduction-band bottom. (+1/0) lies 0.80 eV above the valence-band top and 0.55 eV below the conduction-band bottom. No negative state was found to be stable in the gap.", "Counting from the valence-band top, the study from r²SCAN's energies, in the same gap, has (+2/+1) at 0.22 eV; (+1/0) at 0.74 eV.", "At a charge of +2, it has 4 As at 2.68 Å, where Ga had 4 As at 2.45 Å. At a charge of +1, with one unpaired electron and 76% of the atoms' spin on four As, it has 4 As at 2.71 Å, where Ga had 4 As at 2.45 Å. At a charge of 0, it has 4 As at 2.73 to 2.76 Å, where Ga had 4 As at 2.45 Å.", "The defect's own relaxation in HSE06 gained 0.01 eV at +2, 0.01 eV at +1 and 0.01 eV at 0.", "At a charge of 0 the defect can capture a hole from the valence-band top, which frees 0.80 eV. The atoms then move, by 4.4 amu^½ Å in mass-weighted distance, and give 0.17 eV to phonons, so the emission peaks at 0.63 eV. Of that relaxation, 0.03 eV is the correction for the cell's size, mostly for the ions' polarisation beyond it. The motion and its forces are only those within the cell. By the forces that set off that motion, the phonons' mean energy is 24 meV. That makes the band 0.15 eV wide at half its height in the cold, and 0.23 eV at 300 K. The classical barrier to capture and the Huang–Rhys factor are too sensitive to the small forces that were left on the initial structure to be given. Any error in HSE06's gap passes into these energies. Stiff modes rule the phonons' mean energy, so a Huang–Rhys factor made from it would be a lower bound. In our one test, HSE06 put the emission of C in GaN 0.6 eV too low.", "Spin–orbit coupling is left out, and could move a level in the 6p shell of Bi by half an eV or more, though hardly one in its 6s shell. No run was made at a negative charge, since the search stops where PBEsol shows no level of the defect's own for more electrons, so such a state isn't ruled out.", "The functionals r²SCAN, HSE06 and DD-RSH-CAM agree that this defect can turn positive (a donor level), and that it is stable at a charge of +2, +1 and 0. A level counts here however deep it is, and needn't dope the crystal. Further charges may be stable in each. Of the levels that can be compared, (+2/+1) differs most: r²SCAN, HSE06 and DD-RSH-CAM put it 16%, 27% and 29% of the way up their gaps, and differ by 13% of the gap. These results aren't independent: each hybrid starts from r²SCAN's structures and spins and tries no other charge, and r²SCAN takes HSE06's band edges. In this comparison HSE06's valence-band top rests on its own step from the supercell's k-point, and DD-RSH-CAM's on r²SCAN's, which can by itself part their levels.", "The remaining notes are on the crystal's structure and ground state.", "At its size, the gap in r²SCAN is typically 20 to 40% too narrow, by our tests, and can be under half the real one."]}, "run_times": {"this_property": ["Our DFT code, r²SCAN single point (2 atoms, 6×6×6 k-mesh): 3 s on 4 vCPUs (AMD EPYC).", "Our DFT code, HSE06 single point with band energies (2 atoms, 7×7×7 k-mesh, bands at 1 k-point): 8 s on 16 vCPUs (AMD EPYC).", "Our DFT code, r²SCAN single point with band energies (2 atoms, 7×7×7 k-mesh, bands at 4 k-points): 4 s on 4 vCPUs (AMD EPYC).", "Our DFT code, r²SCAN DFPT Γ-point phonons, permittivity and Born charges with their ground state (2 atoms, 8×8×8 k-mesh, further k-points of its own for the field's response): 16 s on 4 vCPUs (Intel Xeon).", "pydefect, finite-size charge corrections, 14 runs: 2 to 3 s each on 4 vCPUs, summing to 34 s.", "Our DFT code, HSE06 single point of the perfect supercell for the step to the valence-band top (54 atoms, 1 k-point): 38 s on 16 vCPUs (Intel Xeon).", "Our DFT code, HSE06 single point with band edges for the step to the valence-band top (2 atoms, 576 k-points): 17 s on 16 vCPUs (Intel Xeon).", "Its runs, timed or not, include those on the perfect crystal, and the semilocal search for the defect's structures."]}}